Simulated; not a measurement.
{"formula": "CaPt3Ge", "space_group": "P4mm", "property": "orbital make-up of the electronic states", "method": {"name": "r²SCAN, with Löwdin's projections of the states", "program": "our DFT code", "known_error": "In our tests on 61 crystals, our DFT code and VASP agreed within 0.05 eV on a centre and 1 point on a share nine times in ten, but another choice of orbitals often changes a share by 10 to 60% of itself, and typically moves a centre by 0.1 eV, or by 0.3 for an early metal's d and 0.7 for a metal's p."}, "notes": ["Our DFT code projects the states on free atoms' orbitals, made orthogonal by Löwdin's method, and our own script averages over energy, so counts and shares are approximate.", "A shell's centre is the mean energy of the middle 80% of its filled states, over all its element's atoms, and its marks are the means around their 10% and 90% points. Its count includes its share of the bonds, so a formally empty shell has one too.", "Energies are from the Fermi level, and states are counted down to −12 eV, or −17 for Ge 4s and Ge 4p. A shell may have gaps between its marks, so its centre is a mean and needn't be a level. Weight in a distant band can pull a mark far out, and the centre too.", "Densities of states are of both spins, and are converged to about 5%, except beside narrow peaks and in dips. Those at the Fermi level are averaged over about 0.1 eV, so beside a steep edge they take in its tail.", "The rest of the states lies in shells that aren't named, such as most elements' outer s, or in no orbital, as between the atoms. Most metals' empty p shells aren't projected on, so their neighbours' counts and shares take in part of that weight.", "The empty d shell of Ca is projected on for the shares, and not for the counts.", "The d shell of Ca is wide enough to take in part of the neighbours' states, so its weight at the Fermi level can be too high.", "These states are calculated without spin–orbit coupling, which would split Pt 5d."], "structure": {"cell": {"a": 4.061, "c": 5.609}, "sites": [["Ca", "1a", 0, 0, 0], ["Pt", "1b", 0.5, 0.5, 0.1338], ["Pt", "2c", 0.5, 0, 0.4709], ["Ge", "1b", 0.5, 0.5, 0.7185]], "relaxed_in": "r²SCAN", "starting_structure": "a calculated one, made by putting other elements into a structure from the Materials Project or the Crystallography Open Database and relaxing it with the learned potential PET-OMat"}, "values": {"filled_shells": {"Pt 5d": {"electrons_per_atom": 9.1, "centre_eV": -3.29, "lower_mark_eV": -5.4, "upper_mark_eV": -1.5}, "Ge 4s": {"electrons_per_atom": 1.5, "centre_eV": -9.65, "lower_mark_eV": -11.1, "upper_mark_eV": -3.5}, "Ge 4p": {"electrons_per_atom": 2.9, "centre_eV": -4.27, "lower_mark_eV": -6.6, "upper_mark_eV": -1.1}}, "states_at_the_fermi_level_per_eV_per_atom": 0.23, "mean_states_per_eV_per_atom_in_ranges_from_the_fermi_level": {"−1.5 to 0 eV": 0.51, "−0.3 to 0 eV": 0.22, "0 to 0.3 eV": 0.25, "0 to 1.5 eV": 0.38}, "shares_at_the_fermi_level_percent": {"Pt 5d": 41, "Ge 4p": 17, "Ca 3d": 11, "Ge 4s": 4, "the rest": 27}, "states_at_the_fermi_level_per_eV_per_atom_of_its_element": {"Ca 3d": 0.13, "Pt 5d": 0.16, "Ge 4s": 0.041, "Ge 4p": 0.2}}, "ground_state": {"method": "r²SCAN", "program": "our DFT code", "energy_above_hull_meV_per_atom": 0, "magnetic_order": "none"}, "notes_on_the_results": {"notes": ["Within 1.5 eV of the Fermi level the density of states, per eV and atom and averaged over about 0.1 eV, is highest (1.18) at −1.45 eV. Within 1.5 eV of the Fermi level it is lowest (0.22) at −0.20 eV."]}, "run_times": {"this_property": ["Our DFT code, r²SCAN single point with density of states, 2 runs (5 atoms, 567 k-points, 3,072-point k-mesh for the density of states): 52 to 54 s each on 4 vCPUs (AMD EPYC).", "Of these, the runs added for the analysis of the shells (methods run: r²SCAN) used 3.5 vCPU-minutes.", "Of these, the runs added for the analysis of the Fermi level (methods run: r²SCAN) used 3.6 vCPU-minutes.", "A calculation may also rest on runs that weren't added for it."]}}